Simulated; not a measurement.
{"formula": "RbSrHoBr6", "space_group": "P-31c", "property": "band gap", "method": {"name": "HSE06, without phonons or spin–orbit coupling", "program": "our DFT code"}, "notes": ["HSE06's band edges were sought on its k-mesh, at points where the ground state's bands lie at or near their edges, and where its own levels pointed to a narrower gap. So a place that symmetry doesn't fix is usually taken from those bands, and is only rough.", "Real 4f levels can lie within the gap, and absorb light below it.", "Coordinates of k are in the reciprocal axes of the conventional cell.", "The remaining notes are on the crystal's structure and ground state.", "Ho is calculated as trivalent, with its 4f electrons held in the core, so their moment and levels are left out. Its PAW file is pslibrary's, regenerated with an added f projector that was set by agreement with VASP."], "structure": {"cell": {"a": 7.623, "c": 13.787}, "sites": [["Rb", "2b", 0, 0, 0], ["Sr", "2c", "1/3", "2/3", 0.25], ["Ho", "2d", "2/3", "1/3", 0.25], ["Br", "12i", 0.0252, 0.3851, 0.6318]], "relaxed_in": "r²SCAN+rVV10", "starting_structure": "a calculated one from the Alexandria database"}, "values": {"band_gap_eV": 5.92, "gap_type": "indirect", "valence_top_at": "near k = (0.2, 0, 0)", "conduction_bottom_at": "M", "least_direct_gap_eV": 5.96, "least_direct_gap_at": "M"}, "ground_state": {"method": "r²SCAN+rVV10", "program": "our DFT code", "energy_above_hull_meV_per_atom": 33, "band_gap_eV": 5.17, "magnetic_order_without_4f_moments": "none"}, "notes_on_the_results": {"notes": ["At their nearest, the two edges' k-points lie 0.29 Å⁻¹ apart."], "on_the_method": {"known_error": "In our tests on ten ionic halides to which it gave 4 to 6 eV, HSE06 was 1.1 to 2.6 eV narrower than the measured band gap."}}, "run_times": {"this_property": ["Our DFT code, HSE06 single point with band energies (18 atoms, 12 k-points, bands at 4 k-points): 4.7 min on 16 vCPUs (Intel Xeon)."]}}